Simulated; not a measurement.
{"formula": "SrAs2O6", "space_group": "P-31m", "property": "effective masses", "method": {"name": "r²SCAN without spin–orbit coupling or phonons, as the bare bands' conductivity masses, averaged over each edge's carriers at 300 K", "program": "The DFT code and BoltzTraP2 26.3.1"}, "notes": ["A carrier's mass is the harmonic mean over directions.", "The distance to the next band is the least at one k-point, among the states within 0.1 eV of the edge.", "Coordinates of k are in the reciprocal axes of the conventional cell.", "The remaining notes are on the crystal's structure and ground state.", "The gap in r²SCAN is typically 20 to 30% too narrow, by our tests."], "caution": "Some of these results are doubtful; see the notes after them.", "values": {"electron_mass_mₑ": 0.48, "electron_masses_by_direction_mₑ": {"in the ab plane": 0.43, "along c": 0.64}, "electron_density_of_states_mass_mₑ": 0.48, "effective_density_of_conduction_states_at_300_K_per_cm3": 8.3e+18, "conduction_bottom_at": "Γ", "distance_to_the_next_conduction_band_eV": 1.68, "hole_mass_mₑ": 6.5, "hole_masses_by_direction_mₑ": {"in the ab plane": 6.7, "along c": 6.2}, "hole_density_of_states_mass_mₑ": 17, "effective_density_of_valence_states_at_300_K_per_cm3": 1.8e+21, "valence_top_at": "near k = (0.19, 0.16, 0.03)", "distance_to_the_next_valence_band_eV": 0.01}, "structure": {"cell": {"a": 4.871, "c": 5.46}, "sites": [["Sr", "1a", 0, 0, 0], ["As", "2d", "1/3", "2/3", 0.5], ["O", "6k", 0.3829, 0, 0.31]], "relaxed_in": "r²SCAN", "starting_structure": "a calculated one from the Materials Project"}, "ground_state": {"method": "r²SCAN", "program": "dft", "energy_above_hull_meV_per_atom": 0, "magnetic_order": "none"}, "notes_on_the_results": {"on_the_method": {"known_error": "We have no test on bands as narrow as its holes', whose masses depend strongly on the functional, and whose real carriers often hop as small polarons, while in our tests the electrons' masses of 12 semiconductors were 8% off HSE06's."}}, "run_times": {"this_property": ["r²SCAN single point with band energies, 3 runs (9 atoms, 96 k-points): from 4 s (bands at 81 k-points) to 5 s (bands at 1 k-point) on 4 vCPUs (AMD EPYC), summing to 13 s.", "r²SCAN single point with band energies, 3 runs (9 atoms, 96 k-points): from 4 s (bands at 282 k-points) to 11 s (bands at 320 k-points) on 16 vCPUs (AMD EPYC), summing to 25 s.", "BoltzTraP2, band interpolation and Boltzmann transport (9 atoms, 5 bands, 430 irreducible k-points): 6 s on 4 vCPUs (AMD EPYC).", "Together these used 7.9 vCPU-minutes."]}}